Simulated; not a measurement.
{"formula": "Th3Ir2Ge4", "space_group": "C2/m", "property": "plasma frequency and Fermi velocity", "method": {"name": "r²SCAN", "program": "The DFT code and BoltzTraP2 26.3.1", "known_error": "In our tests on 28 metals, its plasma frequencies missed the measured ones by 13% in the median and were mostly too high, most of all in the magnets Fe and FeSn, at 1.7 and 2.6 times the measured."}, "notes": ["BoltzTraP2 interpolated the bands from 757 irreducible k-points. The sums over the Fermi surface are at 300 K, without spin–orbit coupling. The plasma frequency is Drude's, unscreened. All electrons are taken to have one mean free path λ, which isn't calculated. Correlations that make electrons heavier are left out."], "structure": {"cell": {"a": 11.129, "b": 4.331, "c": 8.364, "beta": 102.69}, "sites": [["Th", "2a", 0, 0, 0], ["Th", "4i", 0.3291, 0, 0.3455], ["Ir", "4i", 0.3846, 0, 0.7089], ["Ge", "4i", 0.0404, 0, 0.3713], ["Ge", "4i", 0.2847, 0, 0.9425]], "relaxed_in": "r²SCAN", "starting_structure": "a calculated one from the Alexandria database"}, "values": {"plasma_frequency_eV": 2.33, "rms_fermi_velocity_1e5_m_per_s": 3.74, "resistivity_times_mean_free_path_1e-16_ohm_m2": 36.3, "lowest_plasma_frequency_eV": 2.08, "highest_plasma_frequency_eV": 2.49, "resistivity_times_mean_free_path_along_best_axis_1e-16_ohm_m2": 33.2, "resistivity_times_mean_free_path_along_worst_axis_1e-16_ohm_m2": 44.0}, "ground_state": {"method": "r²SCAN", "program": "dft", "energy_above_hull_meV_per_atom": 0, "magnetic_order": "none"}, "notes_on_the_results": {"notes": ["The plasma frequency is 2.49 eV along b, 2.40 at 18° from [101] and 2.08 at 2° from [10−1], with a root mean square of 2.33. On their own k-mesh, these sums have 0.32 states per eV and atom at the Fermi level.", "The resistivity times λ is 33.2 × 10⁻¹⁶ Ω m² along b, 33.5 at 24° from the normal to the ab plane and 44.0 at 8° from [10−1], with a harmonic mean of 36.3."]}, "run_times": {"this_property": ["r²SCAN single point with band energies, 5 runs (9 atoms, 240 k-points): from 16 s (bands at 121 k-points) to 48 s (bands at 757 k-points) on 16 vCPUs (Intel Xeon), summing to 2.5 min.", "BoltzTraP2, band interpolation and Boltzmann transport, 3 runs (9 atoms, 4 bands): from 2 s (121 irreducible k-points) to 6 s (757 irreducible k-points) on 4 vCPUs (AMD EPYC), summing to 10 s.", "Together these used 40 vCPU-minutes."]}}